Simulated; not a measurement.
{"step": "N2O* → NO* + N*", "covered_by": "hfac*, 2 in the cell, or 1.3 a nm²", "abbreviations": {"hfac": "hexafluoroacetylacetonate, C5HO2F6"}, "face": "Ru(0001)", "about": "Part of a network of reactions for the thermal atomic layer deposition of Ru on itself. The slab was cut from the crystal at rev-vdW-DF2's lattice (a = 2.711, c = 4.276 Å), and is 6.4 Å thick, with its lowest 50% of atoms held. In rev-vdW-DF2's tests of this slab with Cl, CO and an adatom, a finer k-mesh than the energies' moved an energy of adsorption by up to 0.01 eV (0.5%), a wider cell (where the site was the same) by 0.01 eV (0.6%), and more held layers by 0.07 eV (3.3%), where the percentages are of those energies' mean size.", "method": "Plane-wave PAW DFT in our DFT code. rev-vdW-DF2 made the structures and vibrations, from starts that learned potentials proposed, and r²SCAN+rVV10, optB88-vdW and RPBE are single points on those structures. optB88-vdW is close kin to rev-vdW-DF2, so their agreement shows little. RPBE has no dispersion, so it binds large fragments too weakly, to the slab and to each other. A star marks what is adsorbed. Energies are electronic, with no zero-point energy unless they say so. PET-MAD ran with D3 dispersion. The slab is Ru100, with its lowest 50 atoms held, in a cell of 1.59 nm² by 25 Å, with a dipole correction. Its k-mesh is 2×2 shifted for structures and 3×3 shifted for energies, which are extrapolated from a Gaussian smearing of 0.2 eV. Each energy had a search for lower electronic states. rev-vdW-DF2's also tested for a magnet, and the other methods have spin only where it found one. In a bond or a structure the slab's atoms are marked (s) and the layer's (l), and z is from the slab's highest atom under the layer alone. Atoms count as bonded within 1.22 times the sum of their covalent radii plus 0.1 Å, and hollows of different stacking aren't told apart. Wavenumbers are with the slab held still, so by the reduced mass the stretch of a bond to one of its atoms is too low, by up to about half where that atom is much the lighter. The layer is held still too, so the stretch of a heavy atom's bond to one of its light atoms can be several times too low. The layer's copies are spectators, and whatever the equation names is added to them. Every structure has that same count, which stay whole on the slab but are arranged anew, and its energy is taken against the layer alone, as its own search arranged it, which needn't be the lowest way. What is added can squeeze the spectators into the rest of a small cell, which can cost more than on a wide face at this coverage. Only a metal atom that is added, bare or in a complex, may bond to spectators, and not if one of its ligands is their like. Any other bond to one counts as another species, and so as another step. Whether such a layer would form, or last at a process's temperature, isn't tested here. Each reactant and product is at its lowest found, in a cell of its own with the whole layer. But N2O* was sought by landing the free molecule, so a lower form may lie behind a barrier. A path may pass through such a form, and the values still count from the given one.", "the_layer_alone_in_rev-vdW-DF2": {"copies_by_their_bonds": {"C to 1 Ru (×2); C to 2 Ru; O to 2 Ru (×2)": 2}}, "search": "The learned potential PET-MAD began 18 scans and 40 guesses with the bonds half made, tried tops in 64 further arrangements of the spectators, and refined the lowest. DFT tried 3 of its lowest paths, and a lower one may exist. Moves between sites, of the spectators too, are taken to be faster than the step.", "known_errors": ["Against 15 barriers of small molecules on Ru, Rh, Ir and NiAl, derived from measurements (three are those of functionals that match molecular beams, one of them RPBE), the mean absolute error was 0.41 eV (46% of the mean size) in rev-vdW-DF2, 0.50 (55%) in r²SCAN+rVV10, 0.35 (39%) in optB88-vdW and 0.16 (18%) in RPBE. On average rev-vdW-DF2 put the 7 from the gas 0.56 eV (77%) too low, the 5 splittings on the surface 0.29 eV (31%) too low and the 3 recombinations 0.28 eV (22%) too high. In rev-vdW-DF2, 29 differences between them of over 0.2 eV (0.87 on average) were 58% off, and 86% had the right sign. So rev-vdW-DF2 missed our pass mark (0.2 eV and 25%, with differences under 50% off and 85% right in sign). RPBE met it. Trends between faces are barely tested. No measured case had a halogen, a precursor or a large ligand, or was on Mo or a silicide.", "That check is of clean faces. Among spectators only two values were checked, water's binding among O on Ru and CO's barrier to burning among O on Rh (with 0.44 of a layer, against the measured 0.5), and the mean absolute error was 0.18 eV (20% of the mean size) in rev-vdW-DF2, 0.33 (37%) in r²SCAN+rVV10, 0.18 (21%) in optB88-vdW and 0.27 (30%) in RPBE. These are too few for a pass.", "A lower arrangement may exist. A fragment that is no step's reactant has seldom had such a start.", "Of 161 random states and tops on covered faces, a search twice as long from another seed found one lower by over 0.1 eV for 29 (18%), by 1.12 eV at most, and only a higher one for 25. It found one for 1 of the 2 that had none.", "In 14 random cases with no spin in the narrower cells, VASP's r²SCAN+rVV10 gave the saddles' heights over their two ends within 0.008 eV of this program's on average (1.0% of their mean size), and 0.04 eV at worst."], "outcome": "The top is a saddle that was converged on DFT's forces, with a negative curvature along its mode. DFT relaxations from its two sides gave the structures before and after it. Those could stop at 0.05 eV/Å, so either may be a shelf and no true minimum.", "top_above_the_reactants_eV": {"covered": {"rev-vdW-DF2": 0.07, "r²SCAN+rVV10": 0.14, "optB88-vdW": 0.08, "RPBE": 0.08, "range": "0.07 eV, of values near zero (0.07 eV without RPBE)"}, "clean": {"rev-vdW-DF2": 0.07, "r²SCAN+rVV10": 0.1, "optB88-vdW": 0.07, "RPBE": 0.05}}, "top_above_the_free_molecule_eV": {"covered": {"rev-vdW-DF2": -1.12, "r²SCAN+rVV10": -1.28, "optB88-vdW": -1.1, "RPBE": -0.03, "range": "1.25 eV, 142% of their mean size (0.18 eV without RPBE)", "signs": "too near zero to tell"}, "clean": {"rev-vdW-DF2": -1.18, "r²SCAN+rVV10": -1.37, "optB88-vdW": -1.15, "RPBE": -0.15}}, "top_above_the_products_eV": {"covered": {"rev-vdW-DF2": 2.39, "r²SCAN+rVV10": 2.51, "optB88-vdW": 2.39, "RPBE": 2.45, "range": "0.12 eV, 5% of their mean size (0.12 eV without RPBE)"}, "clean": {"rev-vdW-DF2": 2.23, "r²SCAN+rVV10": 2.34, "optB88-vdW": 2.22, "RPBE": 2.25}}, "reaction_energy_eV": {"covered": {"rev-vdW-DF2": -2.32, "r²SCAN+rVV10": -2.38, "optB88-vdW": -2.3, "RPBE": -2.37, "range": "0.08 eV, 3% of their mean size (0.08 eV without RPBE)", "signs": "agree"}, "clean": {"rev-vdW-DF2": -2.16, "r²SCAN+rVV10": -2.24, "optB88-vdW": -2.15, "RPBE": -2.19}}, "rise_of_the_top_from_the_clean_face_eV": {"rev-vdW-DF2": 0.05, "r²SCAN+rVV10": 0.09, "optB88-vdW": 0.05, "RPBE": 0.12, "range": "0.07 eV, of values near zero (0.04 eV without RPBE)", "signs": "agree"}, "entrance": "PET-MAD pressed the molecule through the layer onto the slab and lifted it off in several ways, and DFT relaxed only the highest point of the lowest one or two, with the height of its centre held and springs that keep its bonds from stretching far, which can raise it. A point whose layer then moved by over 0.8 Å is passed over, so the easiest way in may be lower. It lay 5.8 Å from the slab, and at -0.13 eV against the free molecule in rev-vdW-DF2. So no clear barrier over the gas was seen, but the potential may hide one further in.", "rates": {"about": "By transition-state theory, at kT/h over the highest in free energy of the top and the two sides, with no tunnelling, diffusion or count of equivalent paths. Where two fragments meet, a constant is per site, and is to be multiplied by both coverages. The adsorbate's atoms vibrate harmonically on a rigid slab, with imaginary modes and those under 50 cm⁻¹ raised to that, which understates the entropy of what is loosely bound. They leave out the layer's own vibrations and the entropy of its arrangements.", "°C": [200, 300, 400], "forward": {"rev-vdW-DF2_zero_point_change_to_the_top_eV": -0.02, "rev-vdW-DF2_prefactor_over_the_top_at_300_°C_per_s": "5.3e+12", "log10_rate_constant_per_s": {"rev-vdW-DF2": [12.1, 12.3, 12.4], "r²SCAN+rVV10": [11.4, 11.7, 11.9], "optB88-vdW": [12.0, 12.2, 12.3], "RPBE": [12.1, 12.2, 12.3], "range": [0.7, 0.6, 0.5], "range_without_RPBE": [0.7, 0.6, 0.5]}}, "backward": {"rev-vdW-DF2_zero_point_change_to_the_top_eV": -0.04, "rev-vdW-DF2_prefactor_over_the_top_at_300_°C_per_s": "4.6e+12", "log10_rate_constant_per_s": {"rev-vdW-DF2": [-12.4, -8.0, -4.9], "r²SCAN+rVV10": [-13.7, -9.1, -5.9], "optB88-vdW": [-12.4, -8.0, -4.9], "RPBE": [-13.0, -8.5, -5.3], "range": [1.3, 1.1, 1.0], "range_without_RPBE": [1.3, 1.1, 1.0]}}, "from_the_gas": {"about": "Of an ideal gas that is trapped at every collision, and then either leaves or takes this step, on 15 sites a nm². It assumes a free way to where the path begins, which may be a ready hole in the layer, so the real chance may be orders of magnitude lower.", "collisions_per_site_and_s_at_10_Pa": [12000.0, 11000.0, 10000.0], "log10_chance_per_collision_if_the_way_in_is_free": {"rev-vdW-DF2": [0.0, 0.0, 0.0], "r²SCAN+rVV10": [0.0, 0.0, 0.0], "optB88-vdW": [0.0, 0.0, 0.0], "RPBE": [-3.4, -3.4, -3.5], "range": [3.4, 3.4, 3.5], "range_without_RPBE": [0.0, 0.0, 0.0]}}}, "in_rev-vdW-DF2": {"apart": {"N2O*": "N to 3 Ru; N to 1 Ru; O to 1 Ru", "N*": "N to 3 Ru", "NO*": "N to 3 Ru"}, "along_the_path": {"before": {"eV_against_the_top_on_the_structures_mesh": -0.06, "parting_N1–N2_Å": 1.38, "bonded": "N to 3 Ru; N to 1 Ru; O to 1 Ru"}, "top": {"eV_against_the_top_on_the_structures_mesh": 0.0, "parting_N1–N2_Å": 1.6, "bonded": "N to 3 Ru; N to 1 Ru; O to 1 Ru"}, "after": {"eV_against_the_top_on_the_structures_mesh": -1.98, "parting_N1–N2_Å": 2.91, "bonded": "N to 3 Ru (×2)"}}, "at_the_top": {"bonds_to_the_slab_Å": {"N1–Ru(s)": [1.96, 2.03, 2.04], "N2–Ru(s)": [2.08], "O3–Ru(s)": [2.13]}, "own_bonds_Å": {"N1–N2": 1.6, "N2–O3": 1.29}, "bader_charge_e": -1.15, "bader_charges_e": {"N1": -0.69, "N2": 0.08, "O3": -0.54}, "work_function_eV": {"the_layer_alone": 5.59, "with_it": 5.71}, "wavenumbers_cm-1": "333i 182 216 335 394 447 489 633 1018", "to_the_nearest_spectators_Å": ["N2–F(l) 3.09", "O3–F(l) 3.43"], "structure_Å": "N1 0.00 0.00 1.11; N2 -0.45 1.32 1.90; O3 -1.74 1.42 1.92; Ru(s) -1.31 -0.84 -0.09; Ru(s) 1.51 -0.76 0.00; Ru(s) 0.13 1.66 -0.08; Ru(s) -2.57 1.59 -0.03; F(l) 0.84 4.07 2.52; F(l) -5.01 2.26 2.55"}}, "notes": ["Some of the clean face's values are from a cell of another width."], "doubts": ["Some of these results are doubtful; see the notes after them."], "notes_on_the_results": {"doubts": ["In rev-vdW-DF2 2 of 5 starts of N2O* on the clean face didn't stay as they were. The lowest of those became N2* + O*, 2.79 eV below the given state, which may be short-lived."]}, "run_times": ["a search for a fragment's layers with the learned potential PET-MAD (212 atoms): 6,185 s on 16 vCPUs (AMD EPYC).", "anneals by molecular dynamics, and relaxations with a learned potential, and not DFT (128 atoms): 89 s on one shared H100.", "relaxations with a learned potential, and not DFT (128 atoms): 2 s on one shared H100.", "rev-vdW-DF2 relaxation of a slab in our DFT code, 4 runs (128 atoms): 179 to 399 s each on 16 vCPUs (AMD EPYC, Intel Xeon).", "a run of our DFT code that needed more memory, 2 runs (128 to 131 atoms): 363 to 791 s each on 16 vCPUs (AMD EPYC).", "rev-vdW-DF2 single point on a slab in our DFT code, with a search for lower electronic states, 2 runs (128 to 131 atoms): 447 to 553 s each on 32 vCPUs (AMD EPYC, Intel Xeon).", "a search for a fragment's poses with the learned potential PET-MAD (103 atoms): 631 s on 16 vCPUs (AMD EPYC).", "a search for a step's saddles with the learned potential PET-MAD, 2 runs (103 to 131 atoms): 449 to 1,175 s each on 16 vCPUs (Intel Xeon).", "a search for a fragment's poses among spectators with the learned potential PET-MAD (131 atoms): 1,058 s on 16 vCPUs (Intel Xeon).", "rev-vdW-DF2 search for a saddle and its ends in our DFT code, with the learned potential PET-MAD choosing the steps (131 atoms): 5,287 s on 16 vCPUs (Intel Xeon).", "rev-vdW-DF2 single point on a slab in our DFT code, with a search for lower electronic states, 2 runs (128 atoms): 69 to 893 s each on 16 vCPUs (AMD EPYC).", "r²SCAN+rVV10 single point on a slab in our DFT code, with a search for lower electronic states, 2 runs (128 to 131 atoms): 574 to 594 s each on 16 vCPUs (Intel Xeon).", "optB88-vdW single point on a slab in our DFT code, with a search for lower electronic states, 2 runs (128 to 131 atoms): 141 to 155 s each on 16 vCPUs (AMD EPYC).", "RPBE single point on a slab in our DFT code, with a search for lower electronic states, 2 runs (128 to 131 atoms): 113 to 119 s each on 16 vCPUs (AMD EPYC).", "rev-vdW-DF2 force constants of an adsorbate by finite differences in our DFT code (131 atoms): 731 s on 16 vCPUs (Intel Xeon)."]}